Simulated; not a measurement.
{"formula": "KBiMo2O8", "space_group": "P-3m1", "property": "spin–orbit splittings at the band edges", "method": {"name": "r²SCAN with spin–orbit coupling", "program": "dft", "known_error": "In our tests on 11 semiconductors with no atom heavier than tellurium, r²SCAN's split-off energies were typically 5% under the measured ones (in Carrier and Wei, arXiv:cond-mat/0403409), while its gaps are usually too narrow, and its spin splittings have had only one test against measurement (Sakano et al., arXiv:1205.3005)."}, "notes": ["The bands, and so the gap, were made self-consistent with spin–orbit coupling, with no atom moved.", "The crystal has an inversion, which with time reversal keeps every level twofold, so no band's spins are split.", "The remaining notes are on the crystal's structure and ground state.", "With spin–orbit coupling a gap in r²SCAN is usually too narrow, so it needn't be nearer the real one than the gap without."], "structure": {"cell": {"a": 6.001, "c": 7.475}, "sites": [["K", "1a", 0, 0, 0], ["Bi", "1b", 0, 0, 0.5], ["Mo", "2d", "1/3", "2/3", 0.2229], ["O", "2d", "1/3", "2/3", -0.007], ["O", "6i", 0.1707, 0.8293, 0.2994]], "relaxed_in": "r²SCAN", "starting_structure": "a calculated one from the Alexandria database"}, "values": {"r²SCAN_gap_without_the_coupling_eV": 3.77, "r²SCAN_gap_with_the_coupling_eV": 3.28, "valence_top_at": "H", "conduction_bottom_at": "H", "valence_spin_splitting_meV": 0, "valence_spin_splitting_coefficient_α_eV_Å": 0, "conduction_spin_splitting_meV": 0, "conduction_spin_splitting_coefficient_α_eV_Å": 0}, "ground_state": {"method": "r²SCAN", "program": "dft", "energy_above_hull_meV_per_atom": 50, "magnetic_order": "none"}, "notes_on_the_results": {"notes": ["Without the coupling, the conduction edge at L has three levels within 822 meV. With it, the second pair of levels there lies 727 meV higher than the first, and the third 1.20 eV higher. The closest fit to one threefold level has a split-off energy of 778 meV. That doesn't count as a value, since levels so far apart may be unrelated, and fit by chance.", "Without the coupling, the valence edge isn't a threefold level that lies clear of the other bands, so it gets no split-off energy.", "The remaining notes are on the crystal's structure and ground state.", "The crystal lies 50 meV per atom above another structure of this formula, one built by analogy with a form of RbBiMo₂O₈, in space group P2_1/c.", "Without spin–orbit coupling, a wide gap in r²SCAN of an oxide of Bi is typically within about 10% of the measured edge of absorption."]}, "run_times": {"this_property": ["r²SCAN+SOC single point with band energies (12 atoms, 36 k-points, with a search for the band edges over many further k-points): 14 s on 16 vCPUs (Intel Xeon)."]}}